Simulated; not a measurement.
{"formula": "Ag2BiSbSe4", "space_group": "Imma", "property": "point defect", "of": {"defect": "interstitial H"}, "method": {"name": "r²SCAN supercell at one k-point, searched from several starting structures in PBEsol, corrected for its size, and set against HSE06's band edges", "program": "VASP 6.6.1, with our DFT code for the band edges and the permittivity, and pydefect 0.10.1 for the correction", "known_error": "Hydrogen's levels were 0.07 eV from measured ones on average in eight semiconductors; formation energies were 0.5 eV off for Schottky and Frenkel pairs, nearly all in halides, and a like calculation of neutral oxygen vacancies was 0.8 eV off."}, "notes": ["H₂ is taken as no richer than at 1000 K and 1 bar, and all else is at 0 K.", "Only its likeliest places were calculated, so a lower one may have been missed. Only the nearest neighbours are listed, so longer bonds may be left out.", "The remaining notes are on the crystal's structure and ground state.", "r²SCAN puts Cu's and Ag's filled d levels too high, so such a compound's gap is typically 0.6 to 1.1 eV too narrow, and can close."], "values": {"host_band_gap_eV": 0.66, "stable_charges": [1, -1], "transition_levels": [{"charges": "+1/-1", "above_valence_band_eV": 0.54, "below_conduction_band_eV": 0.12}], "formation_energy_with_fermi_level_at_valence_band_top_eV": {"+1": 1.33, "-1": 2.41}, "formation_energy_with_fermi_level_in_mid_gap_eV": 1.66, "growth_for_these_energies": {"favours_the_defect": "most", "chemical_potentials_from_elements_at_0_K_eV": {"H": -0.71}, "in_equilibrium_with": ["H₂ gas at 1000 K and 1 bar"]}}, "structure": {"cell": {"a": 8.181, "b": 8.224, "c": 11.604}, "sites": [["Ag", "4a", 0, 0, 0], ["Ag", "4c", 0.25, 0.25, 0.25], ["Bi", "4b", 0, 0, 0.5], ["Sb", "4d", 0.25, 0.25, 0.75], ["Se", "8h", 0, 0.0015, 0.246], ["Se", "8i", 0.2419, 0.25, 0.0007]], "relaxed_in": "r²SCAN", "starting_structure": "a calculated one from the Alexandria database"}, "ground_state": {"method": "r²SCAN", "program": "our DFT code", "energy_above_hull_meV_per_atom": 18, "magnetic_order": "none"}, "notes_on_the_results": {"notes": ["Charges from +1 to −1 were calculated, in a supercell of 64 atoms whose images lie 11.6 Å apart. There, at one mean-value k-point, away from Γ, VASP relaxed twelve defect structures with PBEsol, and then, with r²SCAN, the best at each charge that the defect held. A relaxation stops, often at its first step in the second functional, once it is predicted to gain under 4 meV more in the first or 8 meV in the second, and that gain is counted. One that runs out of steps may have up to 50 meV left. The size correction (after Kumagai and Oba) uses a static permittivity of 80 to over 200 by axis.", "Aligned by the mean electrostatic potential, HSE06's valence-band top lies 0.22 eV below r²SCAN's, and its conduction-band bottom 0.07 eV above r²SCAN's, whose gap is 0.37 eV with the supercell's settings. These values leave out spin–orbit coupling, which narrows the ground state's gap by 0.08 eV. Unless it is said below, a deep level stays put while those edges move, so its depth changes by that edge's shift.", "The level (+1/−1) takes more than one electron at once (negative U), and there the charge 0 lies 0.12 eV higher by a hydrogen-like estimate.", "At a charge of +1, it has 1 Se at 1.55 Å and 1 Ag at 1.86 Å. At a charge of −1, it has 1 Sb at 1.77 Å."]}, "run_times": {"this_property": ["Our DFT code, HSE06 single point with band energies (16 atoms, 48 k-points, bands at 9 k-points): 6.2 min on 16 vCPUs (Intel Xeon).", "Our DFT code, HSE06 single point (16 atoms, 48 k-points): 3.6 min on 16 vCPUs (Intel Xeon).", "Our DFT code, r²SCAN single point with band energies (16 atoms, 48 k-points, bands at 4 k-points): 32 s on 4 vCPUs (Intel Xeon).", "Our DFT code, r²SCAN DFPT Γ-point phonons, permittivity and Born charges with their ground state (16 atoms, 72 k-points, 7×7×7 k-mesh for the density and further k-points of its own for the field's response): 9.0 min on 16 vCPUs (Intel Xeon).", "Our DFT code, r²SCAN DFPT Γ-point phonons with their ground state (16 atoms, 6×6×6 k-mesh): 6.0 min on 16 vCPUs (Intel Xeon).", "pydefect, finite-size charge corrections, 12 runs: 2 to 4 s each on 4 vCPUs (AMD EPYC), summing to 32 s.", "Its runs, timed or not, include those on the perfect crystal, and any on an element, but not those behind its hull of competing phases."]}}